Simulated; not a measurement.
{"formula": "CsYCrCl6", "space_group": "C2", "property": "magnetic ground state among collinear orders", "method": {"name": "r²SCAN+U+rVV10 (U = 1 eV on Cr)", "program": "dft", "known_error": "On oxides and halides with a U in our tests, it told rightly whether a magnet has a net moment or is an antiferromagnet in 158 of 184, missed measured ordered moments by 0.3 μB on average, and gave an order to 10 of 11 that really have none. Its competing phases and elements may have used any of our builds. Put on one zero, their energies agreed within 0.13 meV per atom in nine of ten, but about one magnetic run in fifty ended in another state."}, "notes": ["The moments are spins alone, and a site's is that within a sphere whose radius is about 0.4 of its atom's shortest bond.", "In our tests on five chlorides and bromides, the gap in r²SCAN with a U was up to 1.5 eV too narrow."], "caution": "Some of these results are doubtful; see the notes after them.", "values": {"magnetic_order": "ferromagnetic", "kind_of_order_is_decided_in_this_method": false, "net_moment_μB_per_formula_unit": 4.0, "magnetisation_T": 0.16, "site_moments_μB": {"Cr": 3.45}, "list_of_orders": [{"order": "spins opposed in none of the Cr–Cr pairs at 6.57 Å and all at 7.73 Å", "energy_meV_per_magnetic_atom": 0.0}, {"order": "parallel spins", "energy_meV_per_magnetic_atom": 0}, {"order": "spins opposed in half of the Cr–Cr pairs at 6.57 Å and none at 7.73 Å", "energy_meV_per_magnetic_atom": 0.1}, {"order": "spins opposed in half of the Cr–Cr pairs at 6.57 Å and all at 7.73 Å", "energy_meV_per_magnetic_atom": 0.1}, {"order": "spins opposed in all of the Cr–Cr pairs at 6.57 Å and all at 7.73 Å", "energy_meV_per_magnetic_atom": 0.4}]}, "structure": {"cell": {"a": 6.878, "b": 11.189, "c": 7.734, "beta": 93.43}, "sites": [["Cs", "2a", 0, 0, 0], ["Y", "2b", 0, 0.343, 0.5], ["Cr", "2b", 0, 0.6852, 0.5], ["Cl", "4c", 0.1318, 0.5306, 0.6873], ["Cl", "4c", 0.1774, 0.8342, 0.6734], ["Cl", "4c", 0.1885, 0.205, 0.7191]], "relaxed_in": "r²SCAN+U+rVV10 (U = 1 eV on Cr)", "starting_structure": "a calculated one from the Alexandria database"}, "ground_state": {"method": "r²SCAN+U+rVV10", "program": "dft", "energy_above_hull_meV_per_atom": 50}, "notes_on_the_results": {"notes": ["By their coarse meshes of k-points, the list's energies can be several meV off.", "The lowest orders that were compared lie within 1 meV per magnetic atom of each other, so in this method the crystal would order only below about 10 K, if at all, unless other pairs of spins couple more strongly.", "The magnetic order is undecided, since the lowest states are too close to rank with confidence. One of them has opposed spins and no net moment, and the values are for another.", "This is the lowest state found from six collinear starts. The list's distances and energies, per Cr, are from rougher runs with fewer k-points, on the structure relaxed from parallel spins. With the full k-points, and relaxed only where that promised a gain, the best other state lies within 0.1 meV per Cr of it. In the rougher runs, an opposed order at +0.4 meV per Cr has a gap in r²SCAN+U+rVV10 that is 0.07 eV wider than parallel spins'. The list leaves out further states, from +0.4 up.", "The electrons with a U may settle in several states, and this is the lowest that a search found in this cell."]}}